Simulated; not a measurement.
{"formula": "Sr4InP", "space_group": "C2/c", "property": "magnetic ground state among collinear orders", "method": {"name": "r²SCAN", "program": "dft", "known_error": "On metals with no moment on V to Ni or in an f shell in our tests, it told rightly whether a magnet has a net moment or is an antiferromagnet in 4 of 7, gave moments to 7 of 18 that have no magnetic order, and made weak magnets' moments several times too large. Its competing phases and elements may have used any of our builds. Put on one zero, their energies agreed within 0.13 meV per atom in nine of ten, but about one magnetic run in fifty ended in another state."}, "notes": ["The moments are spins alone, and a site's is that within a sphere whose radius is about 0.4 of its atom's shortest bond.", "The polarisation is averaged over about 0.1 eV, and is negative since it favours the spin of the negative moments."], "caution": "Some of these results are doubtful; see the notes after them.", "values": {"magnetic_order": "ferrimagnetic", "kind_of_order_is_decided_in_this_method": false, "net_moment_μB_per_formula_unit": 0.0, "site_moments_μB": {"In": 0.09}, "spin_polarisation_at_fermi_level_percent": -81, "list_of_orders": [{"order": "weak moments", "energy_meV_per_magnetic_atom": 0}, {"order": "no moments", "energy_meV_per_magnetic_atom": 0.6}]}, "structure": {"cell": {"a": 9.018, "b": 13.798, "c": 7.593, "beta": 105.1}, "sites": [["Sr", "8f", 0.1019, 0.1589, 0.0247], ["Sr", "8f", 0.2075, 0.4268, 0.4437], ["In", "4e", 0, 0.6394, 0.25], ["P", "4e", 0, 0.0044, 0.25]], "relaxed_in": "r²SCAN", "starting_structure": "a calculated one from the Alexandria database"}, "ground_state": {"method": "r²SCAN", "program": "dft", "energy_above_hull_meV_per_atom": 60}, "notes_on_the_results": {"notes": ["By their coarse meshes of k-points, the list's energies can be several meV off.", "The magnetic order is undecided, since the lowest states are too close to rank with confidence. The values are for one of them. The sites' moments are cancelled by an opposed spin that is spread over the other atoms and between them. DFT often gives a metal weak moments that the real one lacks, so this one's may not be real.", "No state is clearly lower than this one, of those found from seven collinear starts. The list's distances and energies, per In, are from rougher runs with fewer k-points, on the structure relaxed from parallel spins. With the two compared states relaxed and with the full k-points, the best other state whose large spins aren't parallel, which has no moments, lies 1.4 meV per In higher. One rougher run, whose opposed spins are slight within the atomic spheres, ended 0.5 meV per In below parallel spins, and isn't counted among the other states."]}}